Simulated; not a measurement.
{"material": "amorphous SiO₂/largely crystalline HfO₂ with an oxide layer of 75% Sr and 25% Li", "family": "dipole layers between amorphous silica and largely crystalline hafnia", "design": {"dopant": "Sr", "codopant": "Li", "share": 25}, "added_cations_1e14_per_cm2": {"Li": 1.81, "Sr": 5.44}, "method": "Learned potentials made this structure. NEP89 quenched the two films, and PET-MAD relaxed them, and then, with every mass set to 25 u, melted the middle of the stack at 5000 K, held it at 3200 K for 4.5 ps, cooled it to 1400 K in 9 ps and then to 100 K, and relaxed it. r²SCAN at 500 eV (PAW, Γ point, dipole correction) then relaxed it for up to 12 steps, towards 0.12 eV/Å. Atoms tagged 0 stayed where the potentials put them, and those tagged 2 moved as one body. The undoped stacks' and crystalline oxides' values were calculated beforehand in the DFT code, with the same PAW files. A threshold shift is the vacuum step of a blank, which is the same stack with a layer of HfO₂, less this stack's.", "check_against_measurements": "This method missed its check: for six elements, differences between mean shifts were 0.32 V off, where 0.25 was allowed and predicting no change gives 0.44. That supports a large change's direction, and not its size. The other quantities are unchecked. No measured shift was compared for Li. Measured with Sr alone, in other stacks: the most negative of five caps of unknown dose (Kirsch et al., Applied Physics Letters, 2008), whose shifts were 0.25 to 0.6 V in size (Sivasubramani et al., VLSI Symposium 2007).", "limits": "There is no silicon channel, gate metal or fixed charge, and the layer was put at the interface by hand. The potentials have no explicit long-range electrostatics. PET-MAD's energies favour large dipoles more than r²SCAN's do, so it probably exaggerates differences between layers. The slab's free faces can set its gap. The melt's height is fixed by an assumed volume for each oxide, which the added thickness mostly repeats.", "note": "This is one small glass. Its step scatters from glass to glass by 0.6 to 1.2 V, depending on the layer, so only the mean of many is a prediction. A state's shares are as the DFT code divides it among the atoms, and another division would give other shares.", "zero_of_the_shifts": "The blank only adds HfO₂ to HfO₂, which should shift nothing, yet its vacuum step lies 0.26 ± 0.05 V from that of the stack with no layer, for an unknown cause. So the zero of these shifts is unsure by about that much, and those from the blank were mostly more negative than the measured ones.", "threshold_shift_of_all_cells_V": {"mean": -1.219, "standard_error": 0.075, "cells": 128, "mean_from_the_stack_with_no_layer": -0.954}, "r2SCAN": {"vacuum_step_hafnia_less_silica_eV": -1.375, "slab_gap_eV": 3.985, "highest_filled_state_shares": {"O": 0.93, "Si": 0.0, "Hf": 0.06, "Sr": 0.0, "Li": 0.0}, "lowest_empty_state_shares": {"O": 0.39, "Si": 0.0, "Hf": 0.59, "Sr": 0.02, "Li": 0.0}, "threshold_shift_V": -0.014, "largest_force_left_eV_per_angstrom": 0.11, "dopants": {"Li": {"effective_coordination_number": 3.37, "oxygen_bond_angstrom": 2.018, "share_of_its_oxygens_on_Si": 0.86, "share_of_its_oxygens_on_Hf": 0.29}, "Sr": {"effective_coordination_number": 5.66, "oxygen_bond_angstrom": 2.574, "share_of_its_oxygens_on_Si": 0.33, "share_of_its_oxygens_on_Hf": 0.85}}, "Si_O_Si_bridges": 42, "oxygens_on_one_Si": 13, "O_O_bonds": 0}, "structure_from_the_learned_potentials": {"cell_angstrom": [10.5, 10.5, 29.0], "elements": "O O O Si O O Si Si O O O O O O Si O O Si Si O O O Si O O Si Si Si Si O O O Si Si O O O O O O O O O Si O Si O O O O O O Si Si Si O Si O Si O Si O O Si O Si Si O O O O O O O Hf O O O Hf O O O Hf O O O O Hf Hf Hf O Hf Hf Hf O Hf Hf O Hf O Hf Hf O O O Hf Hf O O O O O Hf O O O Hf O O O Hf Hf O Hf O Hf Hf O O O O O O O O O Hf O O O O O O O Sr O O Li O Li O Sr O Sr Sr Sr Sr O O", "tags": "001010111011001110000110000011110101011110001100110011000111111100001100212122211211121222112121112111212212211112122212222121111112221122221212111111111111111", "positions_angstrom": [[1.993, 1.491, 9.032], [4.124, 2.274, 7.635], [5.621, 9.489, 13.104], [9.264, 4.665, 6.11], [8.747, 8.911, 10.212], [5.684, 2.677, 5.603], [4.646, 10.233, 9.686], [4.038, 4.667, 10.886], [8.921, 0.656, 11.0], [8.797, 4.752, 7.665], [0.727, 10.294, 11.39], [0.96, 5.993, 10.181], [2.145, 7.383, 8.095], [10.11, 0.345, 8.787], [6.476, 6.169, 9.992], [2.894, 9.976, 12.52], [3.414, 3.723, 9.768], [0.971, 0.713, 8.024], [4.201, 2.12, 6.029], [4.209, 0.537, 5.667], [8.827, 8.846, 6.12], [5.008, 3.651, 11.715], [9.998, 10.052, 10.273], [0.707, 1.694, 6.742], [6.186, 9.282, 6.1], [2.077, 8.446, 6.862], [9.853, 7.606, 6.43], [4.667, 9.713, 6.488], [5.293, 2.051, 11.69], [7.596, 6.998, 14.411], [0.129, 1.112, 15.745], [6.691, 4.83, 9.104], [0.854, 7.152, 9.06], [9.396, 1.214, 16.746], [7.365, 2.613, 7.734], [4.859, 5.999, 10.407], [4.688, 10.034, 8.076], [3.308, 9.469, 10.14], [2.179, 7.728, 11.871], [0.8, 8.586, 9.922], [4.664, 1.402, 13.049], [10.065, 7.369, 8.056], [2.804, 2.816, 5.456], [7.881, 3.848, 8.652], [4.694, 1.241, 10.379], [8.513, 2.18, 11.317], [1.689, 9.894, 7.467], [1.978, 3.761, 7.733], [7.974, 1.315, 15.968], [6.822, 7.482, 9.046], [3.549, 8.567, 6.187], [7.71, 10.076, 8.123], [5.197, 8.584, 18.779], [1.576, 6.224, 11.722], [2.926, 2.761, 8.602], [8.186, 3.61, 5.437], [1.425, 3.113, 6.348], [6.126, 9.651, 10.203], [2.053, 9.268, 11.228], [9.315, 2.816, 12.529], [7.386, 8.997, 9.334], [0.58, 5.94, 12.928], [6.905, 1.87, 11.729], [4.225, 10.306, 13.338], [9.304, 6.249, 5.694], [7.235, 2.443, 6.112], [7.643, 9.903, 6.513], [7.726, 0.898, 5.821], [8.528, 3.207, 10.01], [2.887, 5.237, 11.865], [0.268, 4.088, 5.777], [0.856, 7.983, 5.879], [8.203, 4.894, 23.51], [0.944, 8.828, 16.181], [1.659, 3.141, 23.134], [8.318, 7.969, 17.175], [8.2, 1.394, 23.506], [0.187, 10.142, 21.749], [9.574, 8.391, 22.035], [3.924, 1.612, 19.805], [6.639, 3.131, 18.169], [0.185, 3.143, 21.747], [4.467, 5.529, 16.468], [9.434, 10.366, 17.752], [9.146, 4.553, 19.592], [2.91, 10.149, 21.551], [1.511, 5.135, 19.702], [1.659, 10.142, 23.136], [1.66, 6.64, 23.13], [6.91, 6.641, 23.138], [6.854, 1.0, 19.316], [3.01, 3.479, 19.381], [4.325, 8.394, 22.032], [8.193, 9.931, 19.463], [2.954, 8.394, 23.502], [8.149, 6.262, 16.075], [10.296, 8.2, 17.711], [4.038, 8.498, 19.926], [6.906, 3.141, 23.135], [2.898, 4.422, 15.478], [8.175, 2.681, 19.409], [0.235, 4.484, 18.353], [0.51, 1.393, 23.562], [6.665, 8.543, 19.478], [2.954, 4.891, 23.501], [9.573, 1.392, 22.035], [1.986, 0.104, 15.659], [5.762, 8.396, 23.563], [5.435, 3.141, 21.744], [1.504, 8.118, 18.846], [9.402, 1.21, 19.981], [4.059, 3.243, 17.66], [5.158, 1.438, 18.165], [2.912, 6.643, 21.546], [5.164, 9.871, 17.821], [5.438, 6.644, 21.748], [4.321, 1.391, 22.035], [0.512, 4.895, 23.56], [8.447, 4.357, 15.33], [8.161, 10.142, 21.551], [6.908, 10.142, 23.135], [9.571, 4.892, 22.035], [8.204, 8.392, 23.508], [3.685, 2.66, 15.599], [0.512, 8.389, 23.561], [2.875, 6.736, 19.29], [6.993, 3.231, 16.151], [2.708, 5.795, 17.548], [9.328, 2.647, 17.667], [2.912, 0.902, 17.141], [5.374, 3.944, 15.223], [8.16, 6.642, 21.552], [0.188, 6.641, 21.741], [5.761, 4.892, 23.559], [4.26, 6.858, 15.136], [1.315, 2.831, 18.584], [4.324, 4.892, 22.03], [5.759, 1.391, 23.561], [2.906, 3.138, 21.547], [2.952, 1.394, 23.51], [4.25, 5.038, 19.924], [8.157, 3.146, 21.551], [9.543, 8.511, 19.781], [5.44, 10.143, 21.742], [1.798, 0.104, 19.407], [4.841, 7.148, 18.085], [7.223, 6.226, 11.393], [0.286, 2.08, 13.811], [10.236, 6.13, 17.089], [7.042, 10.273, 11.834], [5.48, 1.594, 16.171], [6.813, 6.064, 19.449], [3.842, 10.034, 14.897], [6.328, 9.734, 15.597], [5.509, 7.001, 13.07], [8.812, 5.165, 12.85], [1.751, 6.54, 15.111], [6.598, 5.442, 16.979], [2.28, 1.737, 14.528]]}, "structure_after_r2SCAN": {"cell_angstrom": [10.5, 10.5, 29.0], "elements": "O O O Si O O Si Si O O O O O O Si O O Si Si O O O Si O O Si Si Si Si O O O Si Si O O O O O O O O O Si O Si O O O O O O Si Si Si O Si O Si O Si O O Si O Si Si O O O O O O O Hf O O O Hf O O O Hf O O O O Hf Hf Hf O Hf Hf Hf O Hf Hf O Hf O Hf Hf O O O Hf Hf O O O O O Hf O O O Hf O O O Hf Hf O Hf O Hf Hf O O O O O O O O O Hf O O O O O O O Sr O O Li O Li O Sr O Sr Sr Sr Sr O O", "tags": "001010111011001110000110000011110101011110001100110011000111111100001100212122211211121222112121112111212212211112122212222121111112221122221212111111111111111", "positions_angstrom": [[1.993, 1.491, 9.032], [4.124, 2.274, 7.635], [5.487, 9.868, 13.04], [9.264, 4.665, 6.11], [8.725, 8.98, 10.231], [5.684, 2.677, 5.603], [4.652, 10.247, 9.675], [4.043, 4.757, 10.768], [8.898, 0.773, 11.028], [8.797, 4.752, 7.665], [0.663, 10.298, 11.361], [0.978, 5.979, 10.162], [2.145, 7.383, 8.095], [10.11, 0.345, 8.787], [6.399, 6.227, 9.848], [2.766, 10.051, 12.497], [3.347, 3.714, 9.79], [0.971, 0.713, 8.024], [4.201, 2.12, 6.029], [4.209, 0.537, 5.667], [8.827, 8.846, 6.12], [5.145, 3.805, 11.494], [9.918, 10.16, 10.293], [0.707, 1.694, 6.742], [6.186, 9.282, 6.1], [2.077, 8.446, 6.862], [9.853, 7.606, 6.43], [4.667, 9.713, 6.488], [5.273, 2.184, 11.547], [7.493, 7.588, 14.035], [-0.03, 1.865, 15.542], [6.684, 4.849, 9.047], [0.854, 7.152, 9.06], [9.174, 1.974, 16.456], [7.365, 2.613, 7.734], [4.756, 6.082, 10.131], [4.688, 10.034, 8.076], [3.333, 9.483, 10.177], [2.167, 7.759, 11.911], [0.848, 8.56, 9.934], [4.434, 1.698, 12.838], [10.065, 7.369, 8.056], [2.804, 2.816, 5.456], [7.881, 3.848, 8.652], [4.747, 1.293, 10.256], [8.461, 2.293, 11.351], [1.689, 9.894, 7.467], [1.978, 3.761, 7.733], [7.774, 2.053, 15.645], [6.833, 7.521, 8.91], [3.549, 8.567, 6.187], [7.71, 10.076, 8.123], [4.927, 9.313, 18.463], [1.593, 6.235, 11.695], [2.926, 2.761, 8.602], [8.186, 3.61, 5.437], [1.425, 3.113, 6.348], [6.111, 9.62, 10.212], [1.994, 9.272, 11.182], [9.203, 3.033, 12.531], [7.377, 9.005, 9.32], [0.54, 5.976, 12.848], [6.864, 1.922, 11.733], [4.056, 10.62, 13.247], [9.304, 6.249, 5.694], [7.235, 2.443, 6.112], [7.643, 9.903, 6.513], [7.726, 0.898, 5.821], [8.519, 3.26, 10.012], [2.946, 5.306, 11.818], [0.268, 4.088, 5.777], [0.856, 7.983, 5.879], [7.886, 5.664, 23.182], [0.667, 9.563, 15.864], [1.342, 3.911, 22.806], [8.028, 8.757, 16.763], [7.884, 2.165, 23.178], [-0.129, 10.912, 21.421], [9.257, 9.162, 21.707], [3.633, 2.388, 19.499], [6.353, 3.906, 17.878], [-0.131, 3.914, 21.419], [4.222, 6.23, 16.194], [9.167, 11.118, 17.449], [8.867, 5.324, 19.278], [2.594, 10.919, 21.223], [1.223, 5.902, 19.381], [1.343, 10.912, 22.808], [1.343, 7.411, 22.802], [6.594, 7.412, 22.81], [6.574, 1.755, 18.982], [2.732, 4.245, 19.039], [4.009, 9.164, 21.704], [7.892, 10.69, 19.146], [2.637, 9.164, 23.174], [7.944, 6.966, 15.756], [9.999, 8.965, 17.377], [3.749, 9.254, 19.595], [6.59, 3.912, 22.807], [2.675, 5.122, 15.163], [7.89, 3.445, 19.09], [-0.041, 5.254, 18.036], [0.194, 2.163, 23.234], [6.39, 9.263, 19.17], [2.637, 5.662, 23.173], [9.257, 2.162, 21.707], [1.814, 0.776, 15.428], [5.446, 9.166, 23.235], [5.119, 3.911, 21.416], [1.214, 8.885, 18.512], [9.107, 1.967, 19.663], [3.799, 3.99, 17.331], [4.858, 2.161, 17.855], [2.595, 7.414, 21.218], [4.931, 10.603, 17.519], [5.121, 7.414, 21.42], [4.004, 2.162, 21.707], [0.196, 5.665, 23.232], [8.266, 5.025, 15.1], [7.845, 10.913, 21.223], [6.592, 10.912, 22.807], [9.255, 5.663, 21.707], [7.887, 9.162, 23.18], [3.479, 3.387, 15.261], [0.196, 9.16, 23.233], [2.573, 7.503, 18.963], [6.754, 3.946, 15.873], [2.422, 6.528, 17.229], [9.048, 3.396, 17.372], [2.706, 1.612, 16.906], [5.167, 4.666, 14.88], [7.843, 7.412, 21.224], [-0.129, 7.412, 21.413], [5.445, 5.662, 23.231], [4.034, 7.517, 14.84], [1.047, 3.604, 18.233], [4.008, 5.662, 21.702], [5.443, 2.162, 23.233], [2.59, 3.908, 21.22], [2.636, 2.164, 23.182], [3.961, 5.804, 19.596], [7.841, 3.916, 21.223], [9.239, 9.267, 19.454], [5.123, 10.913, 21.414], [1.462, 0.89, 19.097], [4.568, 7.878, 17.771], [7.049, 6.38, 11.282], [0.205, 2.718, 13.734], [9.954, 6.9, 16.788], [7.005, 10.386, 11.82], [5.264, 2.328, 15.885], [6.515, 6.781, 19.132], [3.659, 10.591, 14.814], [6.273, 10.434, 15.396], [5.342, 7.411, 12.831], [8.712, 5.441, 12.695], [1.555, 7.286, 14.787], [6.36, 6.179, 16.645], [2.122, 2.343, 14.232]]}, "run_times": ["melt and quench of 2 cells with the learned potential PET-MAD, 64 runs (159 atoms): 2,457 to 6,247 s each on 4 vCPUs (AMD EPYC, Intel Xeon).", "r²SCAN relaxation, 128 runs (159 atoms): 148 to 805 s each on 16 vCPUs (AMD EPYC, Intel Xeon).", "HSE06 single point, 4 runs (159 atoms): 485 to 818 s each on 16 vCPUs (AMD EPYC, Intel Xeon)."]}